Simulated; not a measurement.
{"formula": "BaCoGe2", "space_group": "Cmcm", "property": "Bader charges", "method": {"name": "r²SCAN, with Bader's analysis of the density", "program": "our DFT code", "known_error": "In our tests on over 100 crystals, our DFT code's and VASP's mean charges of an element differed by 0.01 e in the median, and by about 0.3 e at most, in perchlorates, where our DFT code's match a calculation with all the electrons."}, "notes": ["Sites are numbered by element in the order of the structure's list, and are given only where an element's atoms differ by 0.05 e or more.", "A Bader charge is not an oxidation state: in a salt it's usually smaller, and in an alloy it also counts how the atoms share the space.", "Our own script averages the atoms' charges, and gives any maximum of the density on a bond between two like atoms of a non-metal or metalloid to those atoms.", "Electrons between the atoms, as in an electride, count as an atom's unless the density has a maximum there.", "The remaining notes are on the crystal's structure and ground state.", "r²SCAN puts the magnetic metals Cr, Fe and Co too low in energy beside many of their compounds, so one that has been made can seem unstable, most of all where that element is among its competing phases.", "r²SCAN can give a metal moments that are too large, or that the real one lacks, and can choose the wrong order."], "caution": "The crystal's structure or ground state is in some doubt; see the notes after the results.", "values": {"mean_charges_e": {"Ba": 1.22, "Co": -0.08, "Ge": -0.57}, "charges_of_unlike_sites_e": {"Ge1": -0.69, "Ge2": -0.45}, "mean_basin_volumes_Å3": {"Ba": 25.4, "Co": 16.1, "Ge": 24.1}}, "structure": {"cell": {"a": 4.747, "b": 18.044, "c": 4.193}, "sites": [["Ba", "4c", 0, 0.1068, 0.25], ["Co", "4c", 0, 0.3195, 0.25], ["Ge", "4c", 0, 0.4587, 0.25], ["Ge", "4c", 0, 0.7507, 0.25]], "relaxed_in": "r²SCAN", "starting_structure": "a guess, made by putting other elements into a known structure and scaling its cell"}, "ground_state": {"method": "r²SCAN", "program": "our DFT code", "energy_above_hull_meV_per_atom": 160, "magnetic_order": "antiferromagnetic"}, "notes_on_the_results": {"notes": ["The remaining notes are on the crystal's structure and ground state.", "In its magnetic order, a distortion strains the crystal by up to 0.7% and shifts atoms by up to 0.05 Å, which is averaged out in the structure that is given."]}, "run_times": {"this_property": ["Our DFT code, r²SCAN single point with Bader charges (16 atoms, 288 k-points, spin-polarised): 55 s on 16 vCPUs (AMD EPYC)."]}}